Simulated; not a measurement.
{"formula": "VNi4Al5", "space_group": "P4/mmm", "property": "relaxed structure and formation energy", "method": {"name": "r²SCAN", "program": "dft", "known_error": "On magnetic metals in our tests, it missed measured formation enthalpies by 0.08 eV per atom and volumes by 2% on average. Its competing phases and elements may have used any of our builds. Put on one zero, their energies agreed within 0.13 meV per atom in nine of ten, but about one magnetic run in fifty ended in another state."}, "notes": ["A learned potential took the relaxation's first steps, and DFT finished it. No distortion of lower symmetry was looked for, except any that an order of spins or orbitals brings, so the crystal may be unstable against one.", "The hull is built from a list of measured and predicted phases of these elements, in the same method. Most of those were relaxed by a learned potential and then loosely by DFT, which in a few left the potential's cell as it was.", "In our tests the cohesive energies of 22 transition metals missed by 0.4 eV per atom on average, and a compound carries its elements' errors in proportion.", "The states at the Fermi level are averaged over about 0.1 eV.", "A label such as Ni1 counts that element's sites, in the structure's order.", "The formation energy is relative to bcc V, ferromagnetic fcc Ni and fcc Al.", "Our list of phases has no other structure of this formula, so none was compared."], "caution": "Some of these results are doubtful; see the notes after them.", "structure": {"cell": {"a": 2.818, "c": 15.51}, "sites": [["V", "1a", 0, 0, 0], ["Ni", "2g", 0, 0, 0.2166], ["Ni", "2g", 0, 0, 0.4059], ["Al", "1d", 0.5, 0.5, 0.5], ["Al", "2h", 0.5, 0.5, 0.1229], ["Al", "2h", 0.5, 0.5, 0.3112]], "relaxed_in": "r²SCAN", "before_relaxation": {"source": "a calculated one from the Alexandria database", "space_group": "P4/mmm", "cell": {"a": 2.849, "c": 15.449}, "sites": [["V", "1a", 0, 0, 0], ["Ni", "2g", 0, 0, 0.2138], ["Ni", "2g", 0, 0, 0.4048], ["Al", "1d", 0.5, 0.5, 0.5], ["Al", "2h", 0.5, 0.5, 0.1193], ["Al", "2h", 0.5, 0.5, 0.3093]]}}, "values": {"formation_energy_eV_per_atom": -0.595, "energy_above_hull_meV_per_atom": 17, "cohesive_energy_eV_per_atom": 4.72, "band_gap_eV": 0.0, "states_at_fermi_level_per_eV_per_atom": 0.36, "unenhanced_sommerfeld_coefficient_mJ_per_K2_per_mol_of_atoms": 0.85, "density_g_per_cm3": 5.67, "volume_Å3_per_atom": 12.31, "magnetic_order": "antiferromagnetic", "kind_of_order_is_decided_in_this_method": true, "net_moment_μB_per_formula_unit": 0.0, "dimensions_of_bonding": 3, "is_polar": false, "nearest_neighbours_Å": {"Ni–Al": 2.47, "V–Al": 2.76}, "neighbours": {"V": "8 Al at 2.76 Å and 4 V at 2.82 Å [cuboctahedron]", "Ni1": "8 Al at 2.47 Å and 4 Ni at 2.82 Å", "Ni2": "8 Al (4 at 2.47 and 4 at 2.48 Å) and 4 Ni at 2.82 Å", "Al1": "8 Ni at 2.47 Å and 4 Al at 2.82 Å", "Al2": "4 Ni at 2.47 Å, 4 V at 2.76 Å and 4 Al at 2.82 Å", "Al3": "8 Ni (4 at 2.47 and 4 at 2.48 Å) and 4 Al at 2.82 Å"}, "shortest_distances_of_other_pairs_Å": {"V–Ni": 3.36}, "lowest_mixture_of_other_formulas": [{"formula": "Ni3Al4", "space_group": "Ia-3d", "share_of_atoms": 0.467, "formation_energy_eV_per_atom": -0.654, "structure_is_from": "the Materials Project"}, {"formula": "NiAl", "space_group": "Pm-3m", "share_of_atoms": 0.4, "formation_energy_eV_per_atom": -0.676, "structure_is_from": "the Materials Project"}, {"formula": "V3Al", "space_group": "Fm-3m", "share_of_atoms": 0.133, "formation_energy_eV_per_atom": -0.278, "structure_is_from": "our own calculations"}], "energy_above_that_mixture_meV_per_atom": 17}, "notes_on_the_results": {"notes": ["The relaxed crystal is itself among the listed phases, one from Alexandria.", "Only some starts reach its moments, and DFT often gives such a metal moments that the real one lacks, so this one's may not be real.", "Against the structure on which the magnetic orders were first compared, the lowest one's relaxation strains the crystal by up to 1.1% and shifts atoms by up to 0.04 Å."]}, "run_times": {"relaxation_and_ground_state": ["The learned potential PET-OMat, first guess at the structure, which DFT may not use (10 atoms): 8 s on 4 vCPUs (Intel Xeon).", "r²SCAN single point, 9 runs (10 atoms): from 8 s (324 k-points, light settings) to 13 s (324 k-points, spin-polarised, light settings) on 4 vCPUs (AMD EPYC), summing to 91 s.", "r²SCAN single point, 6 runs (20 atoms, spin-polarised): from 8 s (162 k-points, light settings) to 19 s (200 k-points, light settings) on 16 vCPUs (AMD EPYC), summing to 81 s.", "r²SCAN relaxation, 7 runs: from 9 s (10 atoms, 507 k-points, spin-polarised, 5 steps) to 22 s (20 atoms, 400 k-points, spin-polarised, 4 steps) on 16 vCPUs (AMD EPYC), summing to 95 s.", "r²SCAN single point with band energies (20 atoms, 400 k-points, bands at 119 k-points, spin-polarised): 32 s on 16 vCPUs (AMD EPYC).", "Together these used 62 vCPU-minutes."]}}